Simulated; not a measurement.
{"formula": "Sr3GeO", "space_group": "Pnma", "property": "doping limits", "method": {"name": "r²SCAN+rVV10 supercells of the charged native defects, at one k-point, corrected for their size, and set against HSE06's band edges", "program": "VASP 6.6.1, with our DFT code for the band edges and the permittivity, and pydefect 0.10.1 for the correction", "known_error": "Where two crystals' limits differed by 0.75 eV or more, the one with the lower value had reached the higher measured carrier density in 26 of 26 p-type pairs, mostly against three oxides, and 36 of 47 n-type ones, and in wide gaps the limits can be too hopeful by 0.7 eV or more."}, "notes": ["The limits are from vacancies of Sr, Ge and O; interstitial Sr, Ge and O; the antisites O on Ge, O on Sr, Ge on Sr, Sr on O, Sr on Ge and Ge on O. Net charges are in brackets, with any spin. With its electrons paired, each is taken at its usual charges, or, if it has none, at growing charges of both signs, up to one that is too great for it, and beyond 4 only as far as its ions' full charges lead. Unpaired electrons are tried where one of those states has a level for them. A listed state needn't be the defect's stable one anywhere in the gap, and at a high charge may include carriers that the host traps beside it. The supercell has 60 atoms, and its images lie 10.1 Å apart. There, at one mean-value k-point, away from Γ, VASP relaxed 119 defect structures with PBEsol, and then, with r²SCAN+rVV10, each defect's best at each charge that it held. A relaxation stops, often at its first step in the second functional, once it is predicted to gain under 4 meV more in the first or 8 meV in the second, and that gain is counted. One that runs out of steps may have up to 50 meV left. The size correction (after Kumagai and Oba) uses a static permittivity of 25 to 28 by axis.", "A limit is the Fermi level at which the first of these native defects costs nothing, and says nothing of whether a dopant dissolves or is shallow."], "caution": "The crystal's structure or ground state is in some doubt; see the notes after the results.", "values": {"host_band_gap_eV": 0.73, "p_type_limit_above_valence_band_eV": -0.78, "n_type_limit_below_conduction_band_eV": null, "growth_for_these_limits": "the best for each doping"}, "structure": {"cell": {"a": 7.109, "b": 10.06, "c": 7.109}, "sites": [["Sr", "4c", 0.0073, 0.25, 0.0575], ["Sr", "8d", 0.2234, 0.0298, 0.7231], ["Ge", "4c", 0.4804, 0.25, -0.0045], ["O", "4a", 0, 0, 0]], "relaxed_in": "r²SCAN+rVV10", "starting_structure": "a measured one from the Crystallography Open Database"}, "ground_state": {"method": "r²SCAN+rVV10", "program": "our DFT code", "energy_above_hull_meV_per_atom": 0, "magnetic_order": "none"}, "notes_on_the_results": {"notes": ["Aligned by the mean electrostatic potential, HSE06's valence-band top lies 0.15 eV below r²SCAN+rVV10's, and its conduction-band bottom 0.06 eV above r²SCAN+rVV10's, whose gap is 0.52 eV with the supercell's settings. The chemical potentials are bounded by the crystal's competing phases, calculated in our DFT code with r²SCAN+rVV10 at 0 K, and by O₂ at 1000 K and 1 bar, with free energies from CODATA and the NIST-JANAF tables. Any lower form of its own formula is ignored.", "p-type limit: −0.78 eV, counted from the valence-band top into the gap, and so inside the band. Only with the Fermi level there would the Ge vacancy (2+) cost nothing. This is in the growth that favours p-type doping most, with chemical potentials, counted from the elements at 0 K, of −0.62 eV for Sr, −0.86 eV for Ge and −5.46 eV for O, in equilibrium with solid SrO from the Materials Project and solid SrGe from the Materials Project.", "In that growth, with the Fermi level at the valence-band top, the formation energies, in the order in which the donors would pin it, are 1.56 eV for the Ge vacancy (2+), 4.77 eV for Sr on Ge (4+), 1.22 eV for the O vacancy (+, spin 1/2), 2.47 eV for interstitial Ge (2+), 2.56 eV for O on Ge (2+), 4.60 eV for Sr on Ge (3+, spin 1/2), 5.46 eV for Sr on O (3+, spin 1/2), 1.93 eV for interstitial Ge (+, spin 1/2), 8.60 eV for Sr on O (4+), 4.69 eV for Sr on Ge (2+, spin 1), 2.38 eV for O on Ge (+, spin 1/2), 8.49 eV for Sr on O (2+, spin 1), 5.11 eV for Sr on Ge (+, spin 3/2) and 8.74 eV for Sr on O (+, spin 3/2). Where a defect costs more at a greater charge, by these energies it never takes that charge with the Fermi level in the gap. For interstitial Sr (2+) and a lower form of Sr on O (2+, spin 1) there is only a rough estimate from PBEsol, by which each would pin the Fermi level later. Around the Ge vacancy (2+), its 9 nearest Sr (at first 3.18 to 3.77 Å away) move about 0.1 Å outwards.", "n-type limit: not settled, since the whole cell rearranged around one form of the Sr vacancy (2−) and one form of Ge on Sr (4−), which might pin first. The structures that did settle put it at −0.44 eV or more, counted from the conduction-band bottom into the gap. Only with the Fermi level at that value would the Sr vacancy (2−) cost nothing. This is with chemical potentials, counted from the elements at 0 K, of 0.00 eV for Sr, −2.10 eV for Ge and −6.09 eV for O, in equilibrium with elemental Sr and solid SrO from the Materials Project.", "In that growth, with the Fermi level at the conduction-band bottom, the formation energies, in the order in which the acceptors would pin it, are 0.88 eV for the Sr vacancy (2−), 3.69 eV for Ge on Sr (4−), 2.15 eV for interstitial Ge (2−), 2.24 eV for interstitial O (2−), 3.49 eV for Ge on Sr (3−, spin 1/2), 3.21 eV for O on Sr (2−), 3.89 eV for Ge on Sr (2−), 3.95 eV for Ge on O (2−), 2.22 eV for interstitial O (−, spin 1/2), 2.41 eV for interstitial Ge (−, spin 1/2), 5.19 eV for Sr on Ge (2−), 4.00 eV for Ge on Sr (−, spin 1/2), 4.09 eV for Sr on Ge (−, spin 1/2), 4.23 eV for Ge on O (−, spin 1/2), 9.05 eV for Sr on O (2−) and 8.47 eV for Sr on O (−, spin 1/2). Where a defect costs more at a greater charge, by these energies it never takes that charge with the Fermi level in the gap. For a lower form of O on Sr (2−) and O on Sr (4−) there is only a rough estimate from PBEsol, by which each would pin the Fermi level later. Around the Sr vacancy (2−), its 2 nearest O (at first 2.55 Å away) move about 0.15 Å outwards.", "The O vacancy (2+), the Ge vacancy (4+), the Ge vacancy (3+), interstitial Ge (4+), interstitial Ge (3+), O on Sr (2+), Ge on Sr (2+), Ge on Sr (+), Sr on Ge (6+) and Sr on Ge (5+) are left out, since each doesn't hold that charge here, and takes electrons from the valence band or from distant atoms. The Ge vacancy (4−), the Ge vacancy (2−), the Ge vacancy (3−), the Ge vacancy (−), interstitial Ge (4−), interstitial Ge (3−), Ge on Sr (6−), Ge on Sr (5−), Sr on O (4−), Sr on O (3−), Sr on Ge (4−) and Sr on Ge (3−) are left out, since each doesn't hold that charge here, and gives electrons to the conduction band or to distant atoms. Whether a defect holds a charge was tested only in PBEsol or r²SCAN, so a state that is left out might be held with the Fermi level between r²SCAN's band edge and HSE06's. The p-type limit lies beyond r²SCAN's own band edge, so such a state could pin the Fermi level sooner. A hole or an electron in a wide orbital that is made of a band's own states is taken to move with that band's edge from r²SCAN to HSE06. The formation energies above include that change, which is 0.29 eV for interstitial Ge (2+), 0.12 eV for Sr on O (2−), 0.24 eV for Sr on Ge (2−) and 0.06 eV for Sr on Ge (−, spin 1/2). Far inside a band, a charge state that wasn't calculated can form first. So may one that the defect doesn't hold at the band's edge. Such a limit can therefore be too hopeful, by up to about 1 eV.", "The remaining notes are on the crystal's structure and ground state.", "At its size, the gap in r²SCAN+rVV10 is typically 20 to 40% too narrow, by our tests, and can be under half the real one."]}, "run_times": {"this_property": ["Our DFT code, r²SCAN single point, 2 runs (20 atoms): 15 s (24 k-points) and 24 s (72 k-points) on 4 vCPUs (AMD EPYC).", "Our DFT code, r²SCAN single point with band energies (20 atoms, 54 k-points, bands at 74 k-points): 22 s on 16 vCPUs (AMD EPYC).", "Our DFT code, r²SCAN single point with band energies, 2 runs (20 atoms): 18 s (32 k-points, bands at 4 k-points) and 21 s (54 k-points, bands at 5 k-points) on 4 vCPUs (AMD EPYC).", "Our DFT code, HSE06 single point (20 atoms, 32 k-points): 92 s on 32 vCPUs (AMD EPYC).", "Our DFT code, r²SCAN DFPT Γ-point phonons, permittivity and Born charges with their ground state (20 atoms, 72 k-points): 42 min on 16 vCPUs (AMD EPYC).", "Our DFT code, r²SCAN DFPT permittivity and Born charges with their ground state (20 atoms, 294 k-points, further k-points of its own for the field's response): 8.3 min on 16 vCPUs (AMD EPYC).", "pydefect, finite-size charge corrections, 154 runs: 1 to 4 s each on 4 vCPUs, summing to 6.2 min.", "Its runs, timed or not, include those on the perfect crystal, and any on an element, but not those behind its hull of competing phases."]}}